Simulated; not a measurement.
{"formula": "BaSrCaWO6", "space_group": "P-1", "property": "effective masses", "method": {"name": "r²SCAN without spin–orbit coupling or phonons, as the bare bands' conductivity masses, averaged over each edge's carriers at 300 K", "program": "The DFT code and BoltzTraP2 26.3.1", "known_error": "We have no test on bands as narrow as its holes', whose masses depend strongly on the functional, and whose real carriers often hop as small polarons, while in our tests the electrons' masses of 12 semiconductors were 8% off HSE06's."}, "notes": ["A carrier's mass is the harmonic mean over directions.", "The distance to the next band is the least at one k-point, among the states within 0.1 eV of the edge.", "Coordinates of k are in the reciprocal axes of the conventional cell.", "The remaining notes are on the crystal's structure and ground state.", "In a wide-gap oxide of Ti, V, Nb, Ta, Mo or W, the gap in r²SCAN is typically 0 to 15% below the measured edge of absorption, by our tests."], "caution": "Some of these results are doubtful; see the notes after them.", "structure": {"cell": {"a": 5.884, "b": 5.885, "c": 8.31, "alpha": 90.38, "beta": 90.29, "gamma": 89.8}, "sites": [["Ba", "2i", 0.004, 0.5146, 0.7498], ["Sr", "2i", 0.498, 0.0227, 0.7505], ["Ca", "1a", 0, 0, 0], ["Ca", "1h", 0.5, 0.5, 0.5], ["W", "1b", 0, 0, 0.5], ["W", "1e", 0.5, 0.5, 0], ["O", "2i", 0.0675, -0.0166, 0.2731], ["O", "2i", 0.2053, 0.2516, 0.5217], ["O", "2i", 0.2432, 0.3003, 0.985], ["O", "2i", 0.2518, 0.7982, 0.5439], ["O", "2i", 0.3077, 0.7606, 0.9581], ["O", "2i", 0.4515, 0.5401, 0.2274]], "relaxed_in": "r²SCAN", "starting_structure": "a calculated one from the Materials Project"}, "values": {"electron_mass_mₑ": 1.0, "electron_masses_by_direction_mₑ": {"at 6° from [110]": 0.8, "at 5° from [1−10]": 1.1, "at 6° from c": 1.2}, "electron_density_of_states_mass_mₑ": 1.7, "effective_density_of_conduction_states_at_300_K_per_cm3": 5.6e+19, "conduction_bottom_at": "Γ", "distance_to_the_next_conduction_band_eV": 0.03, "hole_mass_mₑ": 7.6, "hole_masses_by_direction_mₑ": {"at 23° from [110]": 5.4, "at 18° from [10−1]": 7.1, "at 11° from [1−10]": 15}, "hole_density_of_states_mass_mₑ": 16, "effective_density_of_valence_states_at_300_K_per_cm3": 1.6e+21, "valence_top_at": "near k = (−0.34, 0.31, 0.01)", "distance_to_the_next_valence_band_eV": 0.0}, "ground_state": {"method": "r²SCAN", "program": "dft", "energy_above_hull_meV_per_atom": 14, "magnetic_order": "none"}, "notes_on_the_results": {"notes": ["The valence band comes within 0.02 eV of its top at Γ too.", "HSE06 puts the valence top at zone-boundary point k = (0.5, 0.5, 0), so the holes' masses may differ from these."]}, "run_times": {"this_property": ["r²SCAN single point with band energies, 5 runs (20 atoms, 36 k-points): from 15 s (bands at 98 k-points) to 28 s (bands at 320 k-points) on 16 vCPUs (AMD EPYC), summing to 1.9 min.", "r²SCAN single point with band energies (20 atoms, 36 k-points, bands at 1 k-point): 13 s on 4 vCPUs (AMD EPYC).", "BoltzTraP2, band interpolation and Boltzmann transport (20 atoms, 13 bands, 631 irreducible k-points): 8 s on 4 vCPUs (Intel Xeon).", "Together these used 32 vCPU-minutes."]}}